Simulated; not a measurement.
{"material": "Y₃Ge₅ on GaSb(001)", "family": "semiconductors under one contact", "design": {"semiconductor": "GaSb", "face": "(001)", "contact": "Y3Ge5"}, "name": "Y₃Ge₅ on GaSb(001)", "semiconductor": "GaSb", "semiconductor_face": "(001)", "contact": "Y3Ge5", "contact_structure": "AlB₂ type with ordered vacancies", "contact_space_group": "P-62m", "spin": "none, so any magnetic order is left out", "terminating_element": null, "segregated_element": null, "method": "Periodic cells of alternating semiconductor and contact, each with two interfaces and its own orientation of the contact, which takes the strain. The learned potential PET-MAD chose each cell's endings and arrangement. Our DFT code then relaxed all but the semiconductor's middle in r²SCAN (PAW, 480 eV). A barrier joins r²SCAN's Fermi level to the bulk's HSE06 band edges through the electrostatic potential in that middle, with spin–orbit coupling in the valence edge. It and the interface energy are means of the cell's two interfaces. The interface energy is against the bulk semiconductor and the strained contact, whose strain energy is the learned potential's, at the chemical potentials given, and against the pure element for any added atoms. A relaxation has settled once its forces are under 0.12 eV/Å and the next step promises under 0.03 eV, or once they are under 0.35 eV/Å and two steps have gained under 0.03 eV.", "check_against_measurements": {"summary": "The calculated electron barriers were compared with 84 published values, for cleanly laid metals and a few silicides on 16 semiconductors, and their difference between two semiconductors under one contact was 0.42 eV off (root mean square), or 0.38 eV without two partly finished cases. Diamond, SiC, GaN and ZnO were then set aside, as their barriers had been 0.6 to 1.2 eV off in separate checks of changing the contact, and on the other eleven it was 0.30 eV off, against 0.58 eV for predicting none, with barriers that were 0.16 eV too low on average, and nearly 0.4 eV on ZnS, ZnTe and CdTe. The difference between two contacts on one III–V crystal was worse than predicting none, and so was that between two nitrides or other such compounds on Si or Ge. On Ge, counting a later comparison, six of the seven contacts that were calculated under 0.35 eV measure 0.49 to 0.60. The ordered alloys, InAs, GaSb, AlSb, AlP, BP, BAs, BeTe, CdSe, the polar faces of CdS, compound contacts on any of these but Si and Ge, hole barriers, interface energies and the effect of changing the face are unchecked.", "properties": {"electron barrier": {"bar": "missed, with an error in a change of 0.42 eV, against a bar of 0.40 and 1.50 for predicting no change, once two partly finished cases are counted", "least_change_taken_as_resolved": "0.45 eV"}}, "failed": {"a barrier's change between two contacts on one III–V crystal": "an error in a change of 0.22 eV, against a bar of 0.40 and 0.17 for predicting no change", "a barrier's change between two nitrides or other such compounds on Si or Ge": "an error in a change of 0.36 eV, against a bar of 0.40 and 0.26 for predicting no change"}}, "notes": ["with one cell, the barrier is that of the arrangement found, and another search could give a different one", "every interface is clean and at 0 K; the search lets the outer 3 to 4 Å of each crystal mix, which for a reactive metal can take up most or all of the contact, as that may be only 11 Å thick", "the search is short and can miss the lowest arrangement, and the barriers have no image lowering or band bending", "the k-mesh is shifted to leave out the zone's centre, so states at a band's very edge aren't sampled; a negative barrier means that the Fermi level lies in the band, and its size is rough", "VASP supplied the band edges' small steps from the k-mesh to the true extrema, and the spin–orbit shift"], "caution": "Some of these results are doubtful; see the notes after them.", "electron_barrier_eV": 0.09, "hole_barrier_eV": 0.45, "hse06_band_gap_eV": 0.54, "interface_energy_J_per_m2": 0.61, "values_are": "means over the cells", "cells_without_a_result": 0, "barrier_standard_error_eV": 0.14, "barrier_standard_error_is": "from the 0.14 eV by which such a contact's cells usually scatter", "chemical_potentials_against_the_elements_eV": {"Ga": -0.23, "Sb": -0.23, "Y": -1.02, "Ge": -0.61}, "cells": [{"contact_face": "(10-10)", "contact_strains_percent": [3.9, -5.7], "area_angstrom2": 112.8, "formula": "Ga46Ge54Sb49Y34", "electron_barrier_eV": 0.09, "hole_barrier_eV": 0.45, "interface_energy_J_per_m2": 0.61, "rough_electron_barriers_at_the_semiconductors_upper_and_lower_faces_from_the_field_in_its_middle_eV": [0.22, -0.04], "k_mesh": [4, 2, 1], "largest_force_eV_per_angstrom": 0.119, "relaxation_settled": true, "thickest_mixed_layer_angstrom": 1.0, "contact_atoms": 88, "contact_atoms_over_3.6_angstrom_from_the_semiconductors": 69, "structure_from_the_learned_potential": {"lattice_angstrom": [[8.672, 0.0, 0.0], [0.0, 13.008, 0.0], [1.052, 2.326, 41.71]], "species": ["Ge", "Ge", "Ge", "Ge", "Ge", "Ge", "Ge", "Ge", "Y", "Y", "Y", "Y", "Ge", "Ge", "Ge", "Ge", "Y", "Y", "Ge", "Ge", "Ge", "Ge", "Y", "Y", "Ga", "Ga", "Ga", "Ga", "Y", "Sb", "Sb", "Sb", "Sb", "Sb", "Sb", "Ga", "Ga", "Ga", "Ga", "Ga", "Ga", "Sb", "Sb", "Sb", "Sb", "Sb", "Sb", "Ga", "Ga", "Ga", "Ga", "Ga", "Ga", "Sb", "Sb", "Sb", "Sb", "Sb", "Sb", "Ga", "Ga", "Ga", "Ga", "Ga", "Ga", "Sb", "Sb", "Sb", "Sb", "Sb", "Sb", "Ga", "Ga", "Ga", "Ga", "Ga", "Ga", "Sb", "Sb", "Sb", "Sb", "Sb", "Sb", "Ga", "Ga", "Ga", "Ga", "Ga", "Ga", "Sb", "Sb", "Sb", "Sb", "Sb", "Sb", "Ga", "Ga", "Ga", "Ga", "Ga", "Ga", "Sb", "Sb", "Sb", "Sb", "Sb", "Sb", "Ga", "Ga", "Ga", "Ga", "Ga", "Ga", "Sb", "Sb", "Sb", "Sb", "Sb", "Sb", "Y", "Sb", "Ge", "Y", "Y", "Y", "Y", "Ge", "Ge", "Ge", "Ge", "Ge", "Ge", "Ge", "Ge", "Ge", "Y", "Y", "Y", "Y", "Y", "Y", "Y", "Y", "Ge", "Ge", "Ge", "Ge", "Ge", "Ge", "Ge", "Ge", "Ge", "Ge", "Ge", "Ge", "Ge", "Ge", "Ge", "Ge", "Y", "Y", "Y", "Y", "Y", "Y", "Y", "Y", "Ge", "Ge", "Ge", "Ge", "Ge", "Ge", "Ge", "Ge", "Y", "Y", "Y", "Y", "Ge", "Ge", "Ge", "Ge"], "cartesian_positions_angstrom": [[4.344, 1.478, -15.893], [0.009, 7.891, -15.88], [0.001, 1.418, -15.698], [4.332, 8.037, -16.095], [4.346, 5.589, -15.181], [0.023, 5.488, -15.143], [4.338, 11.99, -15.07], [-0.002, 11.922, -15.065], [2.17, 9.712, -15.054], [6.498, 9.709, -15.063], [2.192, 3.37, -14.981], [6.485, 3.371, -14.971], [8.675, 8.398, -13.337], [0.006, 2.04, -13.217], [4.34, 1.988, -13.246], [4.334, 8.362, -13.481], [6.529, 0.05, -13.249], [2.151, 0.049, -13.254], [-0.015, 4.47, -12.863], [4.328, 4.48, -12.947], [8.677, 10.828, -12.767], [4.344, 10.805, -12.809], [6.503, 6.486, -12.792], [2.166, 6.482, -12.786], [6.501, 10.608, -11.44], [2.183, 10.607, -11.444], [5.557, 2.27, -10.922], [3.11, 2.274, -10.925], [8.67, 2.241, -10.394], [6.486, 8.373, -10.116], [2.186, 8.374, -10.115], [6.491, 4.631, -10.068], [2.186, 4.633, -10.066], [2.186, 12.91, -9.935], [6.491, 12.909, -9.931], [-0.0, 8.632, -8.611], [4.336, 8.636, -8.54], [8.672, 4.517, -8.433], [4.336, 4.433, -8.451], [4.336, -0.011, -8.322], [0.003, 12.906, -8.334], [4.336, 2.229, -6.924], [4.337, 6.553, -6.876], [4.337, 10.773, -6.911], [0.001, 2.21, -6.95], [-0.0, 6.592, -6.878], [0.001, 10.727, -6.915], [6.504, 10.84, -5.366], [6.504, 2.168, -5.366], [6.504, 6.504, -5.366], [2.168, 10.84, -5.366], [2.168, 2.168, -5.366], [2.168, 6.504, -5.366], [6.504, 13.008, -3.833], [6.504, 4.336, -3.833], [6.504, 8.672, -3.833], [2.168, 13.008, -3.833], [2.168, 4.336, -3.833], [2.168, 8.672, -3.833], [0.0, 8.672, -2.3], [0.0, 0.0, -2.3], [0.0, 4.336, -2.3], [4.336, 8.672, -2.3], [4.336, 0.0, -2.3], [4.336, 4.336, -2.3], [0.0, 10.84, -0.766], [0.0, 2.168, -0.766], [0.0, 6.504, -0.766], [4.336, 10.84, -0.766], [4.336, 2.168, -0.766], [4.336, 6.504, -0.766], [2.168, 6.504, 0.766], [2.168, 10.84, 0.766], [2.168, 2.168, 0.766], [6.504, 6.504, 0.766], [6.504, 10.84, 0.766], [6.504, 2.168, 0.766], [2.168, 8.672, 2.3], [2.168, 13.008, 2.3], [2.168, 4.336, 2.3], [6.504, 8.672, 2.3], [6.504, 13.008, 2.3], [6.504, 4.336, 2.3], [4.336, 4.336, 3.833], [4.336, 8.672, 3.833], [4.336, 0.0, 3.833], [0.0, 4.336, 3.833], [0.0, 8.672, 3.833], [0.0, 0.0, 3.833], [4.336, 6.504, 5.366], [4.336, 10.84, 5.366], [4.336, 2.168, 5.366], [0.0, 6.504, 5.366], [0.0, 10.84, 5.366], [0.0, 2.168, 5.366], [6.512, 2.168, 6.898], [6.507, 6.46, 6.885], [6.506, 10.883, 6.892], [2.16, 2.168, 6.88], [2.167, 6.542, 6.911], [2.166, 10.816, 6.921], [2.132, 4.359, 8.38], [2.164, 12.997, 8.403], [6.518, 8.668, 8.398], [6.541, 4.328, 8.443], [6.516, 13.015, 8.453], [2.153, 8.673, 8.567], [4.302, 4.331, 9.847], [4.312, 12.823, 9.93], [0.031, 12.878, 9.968], [0.038, 4.518, 9.992], [4.505, 8.613, 10.043], [8.484, 8.654, 10.12], [0.137, 2.202, 11.33], [4.194, 2.107, 11.322], [4.341, 6.336, 11.585], [4.416, 10.849, 11.679], [8.606, 6.464, 11.795], [8.612, 10.911, 11.745], [2.186, 8.692, 11.897], [6.495, 2.474, 12.955], [2.173, 2.437, 13.045], [2.235, 12.394, 13.492], [2.25, 5.432, 13.871], [6.443, 12.281, 13.619], [6.369, 5.573, 13.89], [4.367, 8.054, 13.886], [0.012, 10.701, 15.149], [4.364, 4.186, 15.602], [4.363, 10.733, 15.144], [8.635, 4.235, 15.41], [8.646, 6.771, 15.437], [8.65, 0.254, 15.238], [4.346, 0.273, 15.51], [4.311, 6.658, 16.036], [2.174, 2.268, 15.972], [6.504, 8.756, 15.868], [2.192, 8.726, 15.87], [6.494, 2.236, 16.129], [2.155, 11.985, 17.114], [2.271, 5.389, 17.858], [6.504, 11.982, 17.408], [6.596, 5.603, 17.828], [4.208, 10.082, 17.674], [4.439, 3.333, 18.125], [8.69, 10.084, 17.756], [8.743, 3.471, 17.867], [9.066, 7.623, 17.875], [8.792, 0.957, 17.772], [4.955, 0.972, 18.798], [5.615, 8.406, 18.681], [3.228, -0.741, 19.682], [4.292, 6.566, 19.691], [9.471, 0.397, 20.247], [8.951, 6.491, 20.085], [5.487, 10.884, 20.123], [5.264, 4.448, 20.373], [9.561, 10.909, 20.277], [9.585, 4.159, 20.53], [3.145, 2.269, 20.716], [3.099, 9.015, 20.558], [7.236, 2.329, 20.246], [7.564, 8.878, 20.737], [3.201, 12.092, 22.621], [3.186, 5.569, 22.36], [7.589, 12.132, 22.402], [7.508, 5.512, 22.452], [5.377, 1.087, 22.262], [5.361, 7.61, 22.34], [9.685, 1.253, 22.654], [9.745, 7.656, 22.402], [5.355, 3.555, 22.928], [5.383, 10.103, 22.624], [9.734, 3.716, 23.166], [9.702, 10.127, 22.872], [3.236, 2.168, 24.58], [3.236, 8.664, 24.447], [7.534, 2.169, 24.553], [7.562, 8.675, 24.484], [5.419, 12.85, 24.571], [5.365, 6.306, 24.558], [9.692, 12.671, 24.62], [9.706, 6.216, 24.582]]}, "structure_relaxed_in_r2scan": {"lattice_angstrom": [[8.672, 0.0, 0.0], [0.0, 13.008, 0.0], [0.908, 2.23, 41.933]], "species": ["Ge", "Ge", "Ge", "Ge", "Ge", "Ge", "Ge", "Ge", "Y", "Y", "Y", "Y", "Ge", "Ge", "Ge", "Ge", "Y", "Y", "Ge", "Ge", "Ge", "Ge", "Y", "Y", "Ga", "Ga", "Ga", "Ga", "Y", "Sb", "Sb", "Sb", "Sb", "Sb", "Sb", "Ga", "Ga", "Ga", "Ga", "Ga", "Ga", "Sb", "Sb", "Sb", "Sb", "Sb", "Sb", "Ga", "Ga", "Ga", "Ga", "Ga", "Ga", "Sb", "Sb", "Sb", "Sb", "Sb", "Sb", "Ga", "Ga", "Ga", "Ga", "Ga", "Ga", "Sb", "Sb", "Sb", "Sb", "Sb", "Sb", "Ga", "Ga", "Ga", "Ga", "Ga", "Ga", "Sb", "Sb", "Sb", "Sb", "Sb", "Sb", "Ga", "Ga", "Ga", "Ga", "Ga", "Ga", "Sb", "Sb", "Sb", "Sb", "Sb", "Sb", "Ga", "Ga", "Ga", "Ga", "Ga", "Ga", "Sb", "Sb", "Sb", "Sb", "Sb", "Sb", "Ga", "Ga", "Ga", "Ga", "Ga", "Ga", "Sb", "Sb", "Sb", "Sb", "Sb", "Sb", "Y", "Sb", "Ge", "Y", "Y", "Y", "Y", "Ge", "Ge", "Ge", "Ge", "Ge", "Ge", "Ge", "Ge", "Ge", "Y", "Y", "Y", "Y", "Y", "Y", "Y", "Y", "Ge", "Ge", "Ge", "Ge", "Ge", "Ge", "Ge", "Ge", "Ge", "Ge", "Ge", "Ge", "Ge", "Ge", "Ge", "Ge", "Y", "Y", "Y", "Y", "Y", "Y", "Y", "Y", "Ge", "Ge", "Ge", "Ge", "Ge", "Ge", "Ge", "Ge", "Y", "Y", "Y", "Y", "Ge", "Ge", "Ge", "Ge"], "cartesian_positions_angstrom": [[4.322, 1.418, -15.754], [0.016, 8.147, -16.348], [-0.024, 1.428, -15.772], [4.334, 8.131, -16.307], [4.318, 5.614, -15.309], [-0.005, 5.679, -15.194], [4.33, 11.963, -15.115], [-0.0, 11.988, -15.018], [2.169, 9.744, -15.116], [6.494, 9.731, -15.141], [2.147, 3.42, -15.018], [6.484, 3.419, -15.018], [8.66, 8.327, -13.59], [-0.009, 2.049, -13.283], [4.319, 2.071, -13.203], [4.325, 8.314, -13.602], [6.487, 0.076, -13.31], [2.17, 0.07, -13.302], [-0.016, 4.476, -12.96], [4.316, 4.561, -13.052], [8.665, 10.742, -12.796], [4.338, 10.768, -12.847], [6.507, 6.497, -12.774], [2.145, 6.5, -12.766], [6.492, 10.632, -11.474], [2.175, 10.627, -11.48], [5.582, 2.226, -10.942], [3.12, 2.228, -10.906], [8.675, 2.262, -10.497], [6.491, 8.398, -10.131], [2.181, 8.4, -10.126], [6.472, 4.605, -10.083], [2.199, 4.604, -10.084], [2.188, 12.893, -9.928], [6.484, 12.891, -9.924], [-0.001, 8.655, -8.615], [4.338, 8.629, -8.556], [8.671, 4.469, -8.435], [4.337, 4.405, -8.442], [4.336, -0.038, -8.306], [0.001, 12.952, -8.33], [4.336, 2.211, -6.911], [4.336, 6.547, -6.884], [4.336, 10.741, -6.898], [-0.0, 2.217, -6.916], [0.0, 6.588, -6.899], [0.0, 10.747, -6.914], [6.504, 10.84, -5.366], [6.504, 2.168, -5.366], [6.504, 6.504, -5.366], [2.168, 10.84, -5.366], [2.168, 2.168, -5.366], [2.168, 6.504, -5.366], [6.504, 13.008, -3.833], [6.504, 4.336, -3.833], [6.504, 8.672, -3.833], [2.168, 13.008, -3.833], [2.168, 4.336, -3.833], [2.168, 8.672, -3.833], [0.0, 8.672, -2.3], [0.0, 0.0, -2.3], [0.0, 4.336, -2.3], [4.336, 8.672, -2.3], [4.336, 0.0, -2.3], [4.336, 4.336, -2.3], [0.0, 10.84, -0.766], [0.0, 2.168, -0.766], [0.0, 6.504, -0.766], [4.336, 10.84, -0.766], [4.336, 2.168, -0.766], [4.336, 6.504, -0.766], [2.168, 6.504, 0.766], [2.168, 10.84, 0.766], [2.168, 2.168, 0.766], [6.504, 6.504, 0.766], [6.504, 10.84, 0.766], [6.504, 2.168, 0.766], [2.168, 8.672, 2.3], [2.168, 13.008, 2.3], [2.168, 4.336, 2.3], [6.504, 8.672, 2.3], [6.504, 13.008, 2.3], [6.504, 4.336, 2.3], [4.336, 4.336, 3.833], [4.336, 8.672, 3.833], [4.336, 0.0, 3.833], [0.0, 4.336, 3.833], [0.0, 8.672, 3.833], [0.0, 0.0, 3.833], [4.336, 6.504, 5.366], [4.336, 10.84, 5.366], [4.336, 2.168, 5.366], [0.0, 6.504, 5.366], [0.0, 10.84, 5.366], [0.0, 2.168, 5.366], [6.506, 2.164, 6.907], [6.508, 6.48, 6.899], [6.509, 10.876, 6.903], [2.17, 2.16, 6.876], [2.168, 6.559, 6.91], [2.168, 10.807, 6.92], [2.164, 4.359, 8.341], [2.185, 12.995, 8.387], [6.527, 8.678, 8.424], [6.536, 4.336, 8.432], [6.522, 13.013, 8.458], [2.156, 8.681, 8.568], [4.306, 4.389, 9.861], [4.319, 12.844, 9.947], [0.059, 12.887, 9.952], [0.066, 4.475, 9.928], [4.476, 8.675, 10.053], [8.538, 8.682, 10.128], [0.205, 2.196, 11.321], [4.214, 2.153, 11.312], [4.422, 6.416, 11.599], [4.464, 10.877, 11.712], [8.684, 6.435, 11.694], [8.677, 10.942, 11.733], [2.204, 8.702, 12.123], [6.539, 2.467, 12.921], [2.225, 2.39, 13.102], [2.365, 12.335, 13.712], [2.371, 5.446, 13.838], [6.552, 12.199, 13.749], [6.482, 5.653, 13.851], [4.483, 8.179, 14.03], [0.167, 10.766, 15.228], [4.463, 4.237, 15.417], [4.488, 10.811, 15.368], [8.748, 4.372, 15.331], [8.816, 6.999, 15.047], [8.75, 0.312, 15.332], [4.461, 0.388, 15.607], [4.472, 6.686, 16.14], [2.303, 2.402, 16.061], [6.659, 8.764, 15.923], [2.308, 8.767, 15.985], [6.65, 2.393, 16.029], [2.154, 12.138, 17.372], [2.546, 5.56, 18.284], [6.659, 11.986, 17.616], [6.676, 5.703, 18.135], [4.126, 10.303, 17.933], [4.586, 3.521, 17.938], [8.77, 9.949, 17.731], [8.893, 3.719, 17.833], [8.987, 7.449, 17.612], [8.797, 1.182, 17.76], [4.584, 1.03, 18.141], [5.711, 8.713, 18.736], [2.959, -1.027, 20.105], [4.691, 6.664, 20.159], [9.032, 0.251, 20.17], [9.297, 6.641, 20.3], [5.464, 10.857, 20.297], [4.958, 4.208, 20.58], [9.34, 10.791, 20.12], [9.348, 4.095, 20.579], [2.862, 1.977, 20.458], [2.945, 8.94, 20.746], [6.882, 2.221, 19.888], [7.461, 8.737, 20.948], [3.021, 11.991, 22.971], [2.976, 5.416, 22.48], [7.371, 12.077, 22.499], [7.324, 5.381, 22.406], [5.164, 1.093, 22.211], [5.249, 7.524, 22.588], [9.537, 1.106, 22.628], [9.647, 7.556, 22.706], [5.171, 3.5, 23.134], [5.19, 9.993, 22.759], [9.534, 3.556, 23.21], [9.496, 10.018, 22.887], [3.075, 2.124, 24.709], [3.075, 8.556, 24.622], [7.383, 2.116, 24.675], [7.4, 8.561, 24.624], [5.276, 12.899, 24.654], [5.199, 6.1, 24.704], [9.507, 12.879, 24.839], [9.529, 6.173, 24.829]]}}], "notes_on_the_results": {"notes": ["the chemical potentials given are in the middle of the range that the two crystals allow; the search could add or remove atoms at those, as if from a reservoir, and the interface energy includes what that gained; had the two crystals been their only source, with pure elements left over, the same cells would give about 0.8 J/m², or less if those elements reacted in turn", "at electron barriers under 0.20 eV the Fermi level is inside r²SCAN's own conduction band, whose electrons may hold the barrier up", "the calculated gap is 0.2 to 0.4 eV narrower than the measured one"]}, "run_times": ["structure search with the learned potential PET-MAD (183 atoms): 792 s on 16 vCPUs (AMD EPYC).", "r²SCAN relaxation in our DFT code (183 atoms): 491 s on 60 vCPUs (AMD EPYC).", "r²SCAN single point in our DFT code (183 atoms): 361 s on 60 vCPUs (AMD EPYC)."]}